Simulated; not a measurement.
{"formula": "Pr2(HPO3)3·H2O", "space_group": "P2_1/c", "property": "point defect", "of": {"defect": "Pr vacancy", "site": ["Pr", "4e", 0.0903, 0.2132, 0.4621]}, "method": {"name": "HSE06 supercell at one k-point, with the atoms held where r²SCAN left them after a search in PBEsol, and corrected for its size", "program": "VASP 6.6.1, with our DFT code for the band gap and the permittivities, and pydefect 0.10.1 for the correction", "known_error": "This sort of defect wasn't checked systematically, but donors' levels deeper than 0.1 eV were 0.3 eV from measured ones on average, and anion vacancies' 0.5 eV."}, "notes": ["Only the nearest neighbours are listed, so longer bonds may be left out.", "The remaining notes are on the crystal's structure and ground state.", "Pr is calculated as trivalent, with its 4f electrons held in the core, so their moment and levels are left out. Its PAW file is pslibrary's, regenerated with an added f projector that was set by agreement with VASP.", "Pr's filled 4f level can really lie above the anions' bands, and narrow the gap greatly.", "The gap in r²SCAN is usually too narrow, unless a real 4f level lies inside it."], "caution": "Some of these results are doubtful; see the notes after them.", "values": {"host_band_gap_eV": 7.43, "stable_charges": null, "transition_levels": [{"charges": "+1/-1", "above_valence_band_eV": null, "below_conduction_band_eV": null}, {"charges": "-1/-3", "above_valence_band_eV": 4.38, "below_conduction_band_eV": 3.05}]}, "structure": {"cell": {"a": 9.631, "b": 8.044, "c": 13.61, "beta": 113.48}, "sites": [["Pr", "4e", 0.0903, 0.2132, 0.4621], ["Pr", "4e", 0.317, 0.0791, 0.2676], ["H", "4e", 0.1439, 0.7452, 0.3335], ["H", "4e", 0.2788, 0.0714, 0.83], ["H", "4e", 0.3057, 0.7297, 0.5213], ["H", "4e", 0.3607, 0.0308, 0.7516], ["H", "4e", 0.5026, 0.6075, 0.4795], ["P", "4e", 0.0446, 0.6157, 0.3286], ["P", "4e", 0.2679, 0.6951, 0.1], ["P", "4e", 0.4447, 0.2488, 0.0542], ["O", "4e", 0.057, 0.1681, 0.1144], ["O", "4e", 0.061, 0.0883, 0.2897], ["O", "4e", 0.14, 0.0363, 0.8795], ["O", "4e", 0.1444, 0.564, 0.0445], ["O", "4e", 0.1925, 0.6719, 0.6434], ["O", "4e", 0.3361, 0.1893, 0.1053], ["O", "4e", 0.3451, 0.1167, 0.7974], ["O", "4e", 0.3431, 0.1557, 0.453], ["O", "4e", 0.4114, 0.6181, 0.181], ["O", "4e", 0.4179, 0.6599, 0.8707]], "relaxed_in": "r²SCAN", "starting_structure": "a measured one from the Crystallography Open Database"}, "ground_state": {"method": "r²SCAN", "program": "our DFT code", "energy_above_hull_meV_per_atom": 29, "magnetic_order_without_4f_moments": "none"}, "notes_on_the_results": {"notes": ["Charges from +3 to −3 were calculated, in a supercell of 160 atoms whose images lie 12.5 Å apart. There, at one mean-value k-point, away from Γ, VASP relaxed 65 defect structures with PBEsol, and then, with r²SCAN, the best at each charge that the defect held. A relaxation stops, often at its first step in the second functional, once it is predicted to gain under 4 meV more in the first or 8 meV in the second, and that gain is counted. One that runs out of steps may have up to 50 meV left. The size correction (after Kumagai and Oba) uses a static permittivity of 6.4 to 7.5 by axis. Of two sites it is on the one that is lowest at a charge of −3, by 0.77 eV in PBEsol. Its other charges were started only there, and on another site its levels may differ.", "VASP then ran HSE06 on six of the defect's structures and on the perfect cell, with the atoms held. Those are the states that were stable in r²SCAN or might become so, and the hybrid hasn't tested any other charge. The valence-band top is the perfect cell's highest level, moved by r²SCAN's step from its k-point to the true top, and the gap of 7.4 eV is HSE06's by our DFT code. The 4f electrons of Pr are held in the core, so any band edge, level or trapping that they would bring is left out.", "As the Fermi level rises through the gap, the defect's charge seems to go from +1 to −1, then −3. (+1/−1) isn't settled: at a charge of 0, its hole might trap itself in so polar a crystal, and no distortion that would trap it was calculated. Whatever that state's energy, the charges +1 and −1 cross 1.37 eV above the valence-band top and 6.06 eV below the conduction-band bottom, so the acceptor level is at least that deep. The charge of +1 may not be stable at all, since the state at a charge of 0 may lie lower. (−1/−3) lies 4.38 eV above the valence-band top and 3.05 eV below the conduction-band bottom. It takes more than one electron at once (negative U), and there the charge −2 lies 2.08 eV higher.", "Counting from the valence-band top, the study from r²SCAN's energies, in the same gap, has (+1/−1) unsettled at 1.31 eV; (−1/−3) at 4.31 eV. Not all of that study's levels are settled.", "At a charge of −3, one O atom nearby moves 1.4 Å, and then has 1 P at 1.51 Å, while one other O atom moves 1.3 Å away from the site. At a charge of −1, one H atom nearby moves 3.2 Å towards the site, and then has 1 O at 1.02 Å. At a charge of +1, one H atom nearby moves 2.8 Å towards the site, and then has 1 O at 1.05 Å, and two O have formed a bond of 1.48 Å.", "At a charge of +3, HSE06 leaves a force of 1.2 eV/Å, net of any in the perfect cell, on an atom of a localised state that misses being stable by 0.14 eV, so that state might gain up to some tenths of an eV by relaxing.", "At a charge of −1 at least one starting structure didn't settle, or rearranged the whole cell, and is left out. At a charge of −1 or above, the vacancy's holes can bond the anions around it in many ways. So further starting structures brought those anions together, or moved one towards the empty site. The most promising new structures, if any, were also relaxed in r²SCAN, and count where it finds them clearly lower. A still lower one isn't ruled out. A real Pr ion may take a hole itself, and turn tetravalent, so a state or level that has holes on other atoms may not be real.", "HSE06 often makes so wide a gap too narrow, by a few tenths of an eV or, in the widest, by over 2 eV, so levels may lie further from one edge or both than is given, and one just inside the true gap may be missed."]}, "run_times": {"this_property": ["Our DFT code, r²SCAN single point (80 atoms, 12 k-points): 12 s on 16 vCPUs (AMD EPYC).", "Our DFT code, HSE06 single point with band energies (80 atoms, 9 k-points, bands at 2 k-points): 6.7 min on 32 vCPUs (AMD EPYC).", "Our DFT code, r²SCAN single point with band energies (80 atoms, 24 k-points, bands at 4 k-points): 26 s on 16 vCPUs (AMD EPYC).", "Our DFT code, r²SCAN DFPT Γ-point phonons, permittivity and Born charges with their ground state (80 atoms, 12 k-points): 1.9 h on 16 vCPUs (AMD EPYC).", "pydefect, finite-size charge corrections, 91 runs: 2 to 5 s each on 4 vCPUs, summing to 4.4 min.", "Its runs, timed or not, include those on the perfect crystal, and the semilocal search for the defect's structures."]}}